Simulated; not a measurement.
{"formula": "PbS2O3", "space_group": "Pbca", "property": "band gap", "method": {"name": "HSE06, without phonons or spin–orbit coupling, but for the values that name the coupling", "program": "dft", "known_error": "In our tests on 56 compounds of Tl, Pb or Bi, HSE06 without spin–orbit coupling missed the measured gap by 0.5 eV on average, and was usually too wide."}, "notes": ["HSE06's band edges were sought on its k-mesh, at points where the ground state's bands lie at or near their edges, and where its own levels pointed to a narrower gap. So a place that symmetry doesn't fix is usually taken from those bands, and is only rough.", "The change that spin–orbit coupling makes to the gap is from HSE06 made self-consistent with it.", "HSE06's band edges weren't searched for again with the coupling, so its gap with that may really be narrower.", "In our tests on 16 gaps under 4 eV, HSE06 with the coupling was 0.2 eV narrower than measured on average, and it can be 1 eV narrower in an ionic crystal.", "Coordinates of k are in the reciprocal axes of the conventional cell."], "caution": "The crystal's structure or ground state is in some doubt; see the notes after the results.", "structure": {"cell": {"a": 6.865, "b": 16.061, "c": 7.136}, "sites": [["Pb", "8c", 0.1592, 0.1203, 0.0199], ["S", "8c", 0.1641, 0.1047, 0.4977], ["S", "8c", 0.2014, 0.7071, 0.3863], ["O", "8c", 0.0355, 0.0698, 0.3518], ["O", "8c", 0.0497, 0.1288, 0.663], ["O", "8c", 0.1768, 0.5462, 0.5446]], "relaxed_in": "r²SCAN+rVV10", "starting_structure": "a calculated one from the Materials Project"}, "values": {"band_gap_eV": 4.77, "gap_type": "indirect", "valence_top_at": "Γ", "conduction_bottom_at": "near k = (0.25, 0, 0.31)", "least_direct_gap_eV": 4.81, "least_direct_gap_at": "near k = (0.17, 0.17, 0.28)", "band_gap_with_spin_orbit_eV": 4.12, "gap_type_with_spin_orbit": "direct, or nearly so", "least_direct_gap_with_spin_orbit_eV": 4.12}, "ground_state": {"method": "r²SCAN+rVV10", "program": "dft", "energy_above_hull_meV_per_atom": 81, "band_gap_eV": 3.99, "band_gap_with_spin_orbit_eV": 3.4, "magnetic_order": "none"}, "notes_on_the_results": {"notes": ["The remaining notes are on the crystal's structure and ground state.", "The ground state's band edges weren't searched for again with spin–orbit coupling, so its gap with that may be too wide."]}, "run_times": {"this_property": ["HSE06 single point with band energies (48 atoms, 8 k-points, bands at 6 k-points): 80 s on 32 vCPUs (Intel Xeon).", "HSE06 single point with band energies (48 atoms, 9 k-points, bands at 2 k-points): 51 s on 16 vCPUs (AMD EPYC).", "HSE06+SOC single point with band energies (48 atoms, 9 k-points, bands at 2 k-points): 4.3 min on 32 vCPUs (AMD EPYC).", "Together these used 3.2 vCPU-hours."]}}